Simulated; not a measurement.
{"material": "amorphous Ta₅₀Al₂₆Si₂₄ oxide", "family": "amorphous high-κ oxides", "design": {"base": "Ta", "second": "Si", "second_percent": 24, "third": "Al", "third_percent": 26, "fourth": null, "fourth_percent": 0, "nitrogen": 0}, "nominal_atomic_percent": {"Al": 8.33, "O": 67.95, "Si": 7.69, "Ta": 16.03}, "method": "One cell of this glass, which learned potentials quenched from the melt and DFT then relaxed. One cell's values scatter about the glass's. Springs kept the hot anions from pairing. So fast a quench leaves more disorder than a real glass has, and the composition may really crystallise or unmix. VASP then calculated the cells in r²SCAN+rVV10 at one k-point, without spin. A cell counts as relaxed if no force is over 0.15 eV/Å. A learned potential proposes how the ions follow a strain or a field, and directions in which it slides are pinned. That can leave one cell's modulus a fifth too high. The moduli are Voigt's averages, an upper bound. Neighbours are counted within 1.32 times the cation's usual distance to its three nearest anions, and their means are over the cations. The mean bond length averages each kind of bond's median. The formation energy is from the elements' crystals and molecules, whose runs had their own cutoff and k-meshes, with no correction. The electrons' responses are plain r²SCAN's. The spectrum is of independent electrons on a finer mesh, with the empty bands raised by HSE06's shift. Tauc's line is fitted where α is 30,000 to 200,000 per cm, and no gap is given where it ends well below the cells' lowest transitions. The index is at 633 nm, from ε∞ in a finite field, with that spectrum's dispersion.", "check_against_measurements": {"summary": "Against measurements on dense films and bulk glasses of oxides and oxynitrides, this method's mean error, and its root-mean-square error in a change, were: density 1% low and 5% (45 cases); Young's modulus 18% low and 21% (29 cases); index 1% high and 3% (34 cases); dielectric constant κ 3% low and 37% (76 cases); Tauc gap 13% low and 23% (31 cases, and 1 with no value). Over amorphous materials of all sorts, they were 1% high and 2% for 50 bond lengths, and 1% high and 13% for 53 coordination numbers. No formation energy or thermal conductivity was compared.", "properties": {"density": {"bar": "met", "least_change_taken_as_resolved": "12%"}, "Young's modulus": {"bar": "missed, with an error in a change of 21% (23% among films), against a bar of 11% and 64% for predicting no change", "least_change_taken_as_resolved": "26%"}, "refractive index": {"bar": "missed, with an error in a change of 4.1% among films, against a bar of 3.5% and 19% for predicting no change", "least_change_taken_as_resolved": "7%"}, "dielectric constant κ": {"bar": "missed, with an error in a change of 37% (45% among films), against a bar of 15% and 90% for predicting no change", "least_change_taken_as_resolved": "57%"}, "Tauc gap": {"bar": "missed, with an error in a change of 23%, against a bar of 9% and 39% for predicting no change", "least_change_taken_as_resolved": "26%"}, "mean bond length": {"bar": "missed, with an error in a change of 2.7% among films, against a bar of 2% and 22% for predicting no change", "least_change_taken_as_resolved": "4%"}, "mean coordination number": {"bar": "missed, with an error in a change of 13% (15% among films), against a bar of 10% and 69% for predicting no change", "least_change_taken_as_resolved": "17%"}}}, "atoms_in_the_cell": {"Al": 8, "O": 66, "Si": 7, "Ta": 16}, "density_g_per_cm3": 5.215, "youngs_modulus_gpa": 82.932, "mean_coordination": 4.839, "mean_bond_length_angstrom": 1.845, "formation_energy_ev_per_atom": -3.018, "bulk_modulus_gpa": 57.183, "shear_modulus_gpa": 32.954, "failures": [], "structure_from_the_learned_potential": {"cubic_cell_side_angstrom": 11.196, "positions_angstrom": {"Al": [[8.454, 4.116, 7.6], [3.083, 6.809, 0.041], [9.323, 5.428, 1.77], [2.359, 4.689, 5.393], [5.938, 2.346, 0.737], [0.316, 1.407, 4.636], [6.775, 9.266, 6.244], [0.747, 9.705, 3.845]], "O": [[8.301, 10.009, 5.76], [10.852, 2.037, 1.348], [4.479, 8.129, 5.296], [10.351, 2.517, 3.846], [9.398, 0.226, 2.382], [1.587, 1.923, 3.511], [4.432, 6.371, 1.095], [2.023, 4.49, 3.539], [3.326, 0.411, 6.322], [10.021, 6.491, 7.471], [6.705, 10.393, 10.763], [2.291, 9.752, 4.651], [11.018, 5.121, 2.439], [5.717, 9.096, 7.708], [10.835, 10.9, 4.732], [4.41, 10.692, 9.599], [3.104, 3.032, 5.217], [7.864, 4.867, 6.035], [3.13, 6.932, 3.502], [7.468, 2.173, 3.661], [0.461, 7.991, 3.61], [9.877, 3.172, 7.212], [9.829, 0.454, 6.962], [0.943, 5.863, 5.135], [3.015, 5.787, 9.793], [5.785, 6.382, 3.87], [0.758, 1.793, 6.312], [0.11, 7.805, 9.523], [4.811, 2.393, 7.458], [5.583, 1.695, 10.403], [5.603, 10.345, 5.367], [1.265, 0.802, 11.0], [1.248, 10.295, 9.061], [5.289, 7.934, 10.139], [2.445, 1.53, 8.664], [2.246, 3.22, 1.438], [6.829, 10.846, 2.873], [11.13, 1.488, 8.879], [3.057, 9.033, 7.442], [9.458, 10.818, 0.032], [4.656, 4.295, 3.01], [6.944, 6.505, 0.533], [4.626, 1.41, 4.071], [8.392, 7.846, 9.625], [7.107, 7.617, 5.828], [6.827, 1.461, 6.032], [2.149, 4.099, 7.242], [8.661, 5.108, 9.045], [4.534, 1.995, 1.706], [8.938, 3.745, 1.602], [7.804, 8.858, 1.27], [2.676, 8.362, 10.212], [0.195, 5.102, 9.432], [1.432, 6.877, 7.363], [3.821, 5.615, 5.642], [6.233, 4.032, 0.97], [7.243, 3.031, 8.141], [0.559, 9.486, 0.254], [1.752, 6.692, 1.208], [0.814, 10.724, 2.471], [7.918, 5.802, 2.846], [6.502, 0.464, 8.344], [9.699, 6.248, 0.289], [7.503, 1.499, 1.087], [9.546, 6.78, 4.833], [10.736, 9.024, 6.312]], "Si": [[4.323, 6.694, 4.598], [1.085, 8.964, 10.027], [6.387, 1.882, 7.524], [1.261, 0.711, 9.396], [10.649, 1.806, 7.375], [9.84, 10.364, 6.0], [5.861, 0.271, 9.813]], "Ta": [[11.136, 11.191, 0.914], [9.839, 6.392, 9.633], [10.987, 7.124, 6.109], [3.556, 2.822, 3.044], [7.931, 10.762, 1.237], [1.723, 5.474, 8.503], [5.861, 5.538, 1.924], [3.058, 2.139, 6.942], [3.68, 9.767, 5.82], [7.083, 8.093, 10.874], [6.276, 0.758, 4.357], [0.689, 3.282, 2.368], [8.925, 2.17, 2.509], [1.381, 6.426, 3.009], [4.293, 8.998, 8.91], [7.75, 6.228, 4.828]]}}, "structure_relaxed_by_dft": {"cubic_cell_side_angstrom": 11.159, "positions_angstrom": {"Al": [[8.441, 4.102, 7.603], [3.099, 6.794, 0.046], [9.289, 5.442, 1.765], [2.331, 4.666, 5.381], [5.892, 2.319, 0.72], [0.307, 1.413, 4.601], [6.738, 9.247, 6.223], [0.743, 9.681, 3.835]], "O": [[8.257, 10.008, 5.732], [10.802, 2.047, 1.294], [4.517, 8.102, 5.283], [10.307, 2.513, 3.802], [9.384, 0.236, 2.355], [1.577, 1.917, 3.47], [4.443, 6.403, 1.122], [1.985, 4.474, 3.529], [3.304, 0.401, 6.297], [9.968, 6.44, 7.46], [6.666, 10.345, 10.718], [2.288, 9.696, 4.626], [10.966, 5.129, 2.442], [5.664, 9.068, 7.671], [10.795, 10.871, 4.728], [4.36, 10.624, 9.558], [3.093, 3.027, 5.179], [7.818, 4.839, 6.062], [3.118, 6.911, 3.506], [7.422, 2.236, 3.616], [0.429, 7.983, 3.589], [9.872, 3.189, 7.181], [9.801, 0.461, 6.972], [0.947, 5.863, 5.119], [3.046, 5.764, 9.767], [5.764, 6.328, 3.884], [0.767, 1.785, 6.276], [0.078, 7.81, 9.466], [4.837, 2.382, 7.384], [5.527, 1.67, 10.349], [5.585, 10.339, 5.356], [1.298, 0.816, 10.984], [1.25, 10.279, 9.038], [5.24, 7.879, 10.116], [2.485, 1.539, 8.649], [2.249, 3.229, 1.418], [6.849, 10.822, 2.874], [11.128, 1.517, 8.862], [3.006, 8.979, 7.401], [9.43, 10.779, 0.009], [4.625, 4.284, 2.992], [6.945, 6.437, 0.501], [4.627, 1.428, 4.095], [8.346, 7.826, 9.55], [7.113, 7.604, 5.826], [6.902, 1.464, 6.002], [2.127, 4.055, 7.216], [8.624, 5.083, 9.057], [4.524, 1.935, 1.718], [8.929, 3.761, 1.548], [7.773, 8.806, 1.256], [2.639, 8.322, 10.184], [0.194, 5.084, 9.445], [1.415, 6.823, 7.374], [3.792, 5.592, 5.654], [6.192, 3.999, 0.96], [7.26, 2.986, 8.155], [0.552, 9.45, 0.274], [1.763, 6.656, 1.198], [0.824, 10.724, 2.483], [7.88, 5.775, 2.839], [6.468, 0.43, 8.295], [9.679, 6.302, 0.316], [7.471, 1.491, 1.046], [9.524, 6.723, 4.822], [10.674, 8.993, 6.325]], "Si": [[4.303, 6.665, 4.604], [1.065, 8.946, 9.998], [6.407, 1.861, 7.486], [1.292, 0.732, 9.379], [10.634, 1.816, 7.356], [9.801, 10.343, 5.998], [5.81, 0.245, 9.76]], "Ta": [[11.107, 0.008, 0.916], [9.801, 6.387, 9.613], [10.943, 7.095, 6.11], [3.536, 2.8, 3.038], [7.906, 10.704, 1.203], [1.729, 5.421, 8.507], [5.859, 5.513, 1.927], [3.065, 2.138, 6.913], [3.673, 9.729, 5.802], [7.045, 8.04, 10.818], [6.288, 0.772, 4.342], [0.67, 3.283, 2.328], [8.867, 2.177, 2.448], [1.364, 6.414, 2.999], [4.237, 8.924, 8.875], [7.713, 6.189, 4.838]]}}, "run_times": ["melt and quench on the learned potential PET-MAD-S 1.6 (with VASP's single points, to correct its pressure), 6 runs (97 to 103 atoms): 2,812 to 7,262 s each on 4 vCPUs (AMD EPYC, Intel Xeon).", "r²SCAN+rVV10 relaxation in VASP, 6 runs (97 to 103 atoms): 276 to 1,035 s each on 16 vCPUs (AMD EPYC, Intel Xeon).", "r²SCAN response to a field in VASP, 4 runs (100 to 103 atoms): 1,124 to 2,067 s each on 16 vCPUs (AMD EPYC, Intel Xeon).", "r²SCAN+rVV10 force constants in VASP, 4 runs (100 to 103 atoms): 447 to 877 s each on 16 vCPUs (AMD EPYC, Intel Xeon).", "r²SCAN+rVV10 elastic constants in VASP, 6 runs (97 to 103 atoms): 598 to 1,089 s each on 16 vCPUs (AMD EPYC, Intel Xeon).", "HSE06 levels in VASP, 4 runs (100 to 103 atoms): 150 to 173 s each on 16 vCPUs (AMD EPYC, Intel Xeon).", "r²SCAN optical spectrum in VASP, 4 runs (100 to 103 atoms): 359 to 868 s each on 16 vCPUs (Intel Xeon)."]}